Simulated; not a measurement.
{"material": "amorphous SiO₂/largely crystalline HfO₂ with an oxide layer of 50% Ca and 50% Pr", "family": "dipole layers between amorphous silica and largely crystalline hafnia", "design": {"dopant": "Pr", "codopant": "Ca", "share": 50}, "added_cations_1e14_per_cm2": {"Ca": 3.63, "Pr": 3.63}, "method": "Learned potentials made this structure. NEP89 quenched the two films, and PET-MAD relaxed them, and then, with every mass set to 25 u, melted the middle of the stack at 5000 K, held it at 3200 K for 4.5 ps, cooled it to 1400 K in 9 ps and then to 100 K, and relaxed it. r²SCAN in our DFT code at 500 eV (PAW, Γ point, dipole correction) then relaxed it for up to 12 steps, towards 0.12 eV/Å. Atoms tagged 0 stayed where the potentials put them, and those tagged 2 moved as one body. The undoped stacks' and crystalline oxides' values were calculated beforehand in our DFT code, with the same PAW files. A threshold shift is the vacuum step of a blank, which is the same stack with a layer of HfO₂, less this stack's. The learned potential is poor for open 4f shells, so it melted La in place of Pr, and only the DFT relaxation tells the two apart. There Pr is trivalent, with its 4f electrons held in the core, so their levels are left out of the gap.", "check_against_measurements": "This method missed its check: for six elements, differences between mean shifts were 0.32 V off, where 0.25 was allowed and predicting no change gives 0.44. That supports a large change's direction, and not its size. The other quantities are unchecked. No measured shift was compared for Ca. No measured shift was compared for Pr.", "limits": "There is no silicon channel, gate metal or fixed charge, and the layer was put at the interface by hand. The potentials have no explicit long-range electrostatics. PET-MAD's energies favour large dipoles more than r²SCAN's do, so it probably exaggerates differences between layers. The slab's free faces can set its gap. The melt's height is fixed by an assumed volume for each oxide, which the added thickness mostly repeats.", "note": "This is one small glass. Its step scatters from glass to glass by 0.6 to 1.2 V, depending on the layer, so only the mean of many is a prediction. A state's shares are as our DFT code divides it among the atoms, and another division would give other shares.", "caution": "Some of these results are doubtful; see the notes after them.", "zero_of_the_shifts": "The blank only adds HfO₂ to HfO₂, which should shift nothing, yet its vacuum step lies 0.26 ± 0.05 V from that of the stack with no layer, for an unknown cause. So the zero of these shifts is unsure by about that much, and those from the blank were mostly more negative than the measured ones.", "threshold_shift_of_all_cells_V": {"mean": -0.807, "standard_error": 0.086, "cells": 125, "mean_from_the_stack_with_no_layer": -0.549}, "r2SCAN": {"vacuum_step_hafnia_less_silica_eV": 0.697, "slab_gap_eV": 3.106, "highest_filled_state_shares": {"O": 0.91, "Si": 0.0, "Hf": 0.02, "Pr": 0.06, "Ca": 0.01}, "lowest_empty_state_shares": {"O": 0.68, "Si": 0.22, "Hf": 0.0, "Pr": 0.03, "Ca": 0.06}, "threshold_shift_V": -1.986, "largest_force_left_eV_per_angstrom": 0.095, "dopants": {"Ca": {"effective_coordination_number": 4.21, "oxygen_bond_angstrom": 2.286, "share_of_its_oxygens_on_Si": 0.5, "share_of_its_oxygens_on_Hf": 0.38}, "Pr": {"effective_coordination_number": 4.75, "oxygen_bond_angstrom": 2.368, "share_of_its_oxygens_on_Si": 0.2, "share_of_its_oxygens_on_Hf": 0.67}}, "Si_O_Si_bridges": 45, "oxygens_on_one_Si": 6, "O_O_bonds": 0}, "structure_from_the_learned_potentials": {"cell_angstrom": [10.5, 10.5, 29.0], "elements": "O O O Si O Si Si Si Si O O O Si O O Si O O Si O Si O O Si O Si O Si O Si O O O O O Si O O Si O Si O O O O O O Si O O O O O O O Si O Si Si Si Si O Si O O O O O Si O O O O Hf O Hf Hf O O O O O O O O O Hf Hf O O O Hf O Hf O O O O Hf O Hf O O O Hf O Hf Hf O O O O Hf Hf Hf O Hf Hf O Hf O O O Hf Hf Hf O O O Hf O Hf O O O O O O O O Hf O O O O Pr Ca Ca O O Pr O O O O O Pr Pr Ca O Ca O", "tags": "101001111001011111000011000010001111110101010010000100011110101101010100221221221222211121211122222122112111212212211112111122121221112121111222111111111111111111", "positions_angstrom": [[0.005, 4.748, 10.631], [8.64, 5.703, 7.612], [1.926, 9.734, 9.26], [5.654, 4.928, 6.803], [6.681, 10.021, 8.912], [5.424, 0.433, 8.804], [10.002, 3.548, 11.548], [3.805, 5.2, 11.881], [1.12, 5.864, 10.235], [6.353, 4.644, 8.249], [8.553, 8.902, 7.494], [9.058, 3.834, 12.775], [1.719, 0.686, 8.593], [7.619, 0.734, 11.562], [7.105, 5.984, 11.878], [9.099, 0.816, 10.874], [4.298, 9.84, 8.418], [10.49, 0.366, 11.728], [2.967, 1.622, 6.024], [2.766, 3.223, 5.713], [8.082, 9.222, 8.992], [2.188, 3.916, 8.082], [7.889, 7.962, 10.031], [1.304, 1.39, 11.552], [8.873, 7.211, 5.465], [7.969, 4.474, 8.459], [9.904, 9.843, 5.453], [2.728, 4.519, 6.667], [9.427, 2.347, 10.537], [0.227, 0.651, 5.994], [0.451, 7.987, 6.835], [4.494, 1.259, 5.531], [6.538, 3.121, 11.81], [9.139, 10.264, 9.664], [7.885, 4.446, 10.058], [3.204, 8.772, 9.011], [1.704, 1.633, 9.953], [6.033, 8.338, 11.85], [8.563, 2.838, 6.071], [2.568, 0.788, 12.315], [8.208, 5.837, 6.042], [5.269, 1.299, 10.213], [2.876, 1.287, 7.618], [3.746, 0.853, 14.798], [8.455, 3.114, 7.685], [5.592, 3.574, 5.937], [1.044, 7.201, 11.063], [9.53, 8.482, 6.281], [0.432, 0.506, 7.61], [6.58, 5.996, 5.994], [1.726, 0.815, 5.332], [3.934, 6.737, 12.486], [4.114, 5.325, 6.928], [0.811, 6.047, 8.621], [7.326, 1.817, 5.656], [7.475, 7.576, 11.616], [3.935, 9.272, 13.021], [3.833, 0.399, 13.273], [4.438, 8.171, 11.914], [1.43, 6.865, 7.369], [6.208, 1.559, 11.577], [1.761, 5.754, 6.218], [6.671, 4.618, 11.152], [0.876, 2.803, 12.173], [8.563, 4.352, 5.386], [3.789, 4.2, 13.091], [5.712, 1.647, 7.77], [3.817, 8.309, 10.426], [5.797, 2.002, 6.199], [8.572, 7.98, 12.675], [2.737, 7.598, 7.999], [9.898, 2.016, 5.69], [8.252, 3.016, 21.854], [9.726, 10.015, 23.239], [6.796, 9.998, 18.037], [9.727, 3.016, 23.239], [1.888, 8.265, 22.136], [6.879, 8.285, 19.997], [0.521, 4.764, 23.607], [3.001, 6.515, 21.851], [1.701, 2.93, 18.051], [5.722, 6.517, 21.657], [8.58, 1.267, 23.668], [3.329, 4.766, 23.665], [8.25, 6.519, 21.855], [4.32, 1.299, 19.943], [5.703, 2.946, 19.519], [2.988, 8.265, 18.206], [0.521, 8.266, 23.61], [3.406, 8.302, 16.219], [5.721, 10.016, 21.658], [5.524, 10.059, 19.614], [6.894, 4.765, 19.983], [0.272, 6.551, 19.366], [0.475, 3.015, 21.651], [5.769, 1.265, 23.614], [3.003, 3.016, 21.851], [8.581, 8.268, 23.668], [4.475, 3.014, 23.241], [4.374, 8.325, 19.741], [7.138, 1.267, 22.143], [3.328, 1.266, 23.664], [4.403, 4.584, 19.616], [1.608, 8.257, 19.881], [7.14, 4.766, 22.141], [9.434, 1.523, 16.185], [5.444, 6.482, 19.584], [0.149, 10.028, 19.46], [0.472, 10.014, 21.652], [6.755, 6.544, 18.07], [0.473, 6.516, 21.652], [8.582, 4.768, 23.667], [8.065, 8.267, 18.211], [7.136, 8.267, 22.144], [1.89, 4.764, 22.136], [1.596, 1.222, 20.044], [2.971, 4.748, 18.16], [2.965, 1.254, 18.494], [7.565, 8.363, 16.174], [4.472, 10.015, 23.242], [9.341, 6.67, 17.778], [0.502, 8.311, 14.715], [1.609, 6.521, 17.828], [8.023, 4.98, 18.024], [1.889, 1.266, 22.135], [9.726, 6.516, 23.239], [9.609, 8.262, 19.721], [5.77, 4.765, 23.612], [1.619, 4.831, 19.949], [4.473, 6.514, 23.242], [5.724, 3.015, 21.657], [8.045, 1.176, 17.55], [1.586, 10.126, 17.969], [4.167, 10.147, 17.967], [3.328, 8.266, 23.663], [4.054, 6.505, 18.118], [0.52, 1.266, 23.607], [6.862, 1.24, 20.008], [0.372, 5.416, 15.064], [9.633, 1.455, 19.173], [0.351, 3.003, 19.562], [3.0, 10.016, 21.852], [8.249, 10.017, 21.855], [5.768, 8.266, 23.617], [9.674, 4.594, 19.176], [4.902, 2.935, 15.528], [9.106, 6.954, 15.225], [3.544, 3.34, 9.521], [5.071, 4.872, 10.784], [9.361, 9.857, 17.803], [2.258, 6.546, 15.126], [7.205, 3.038, 18.044], [6.5, 1.247, 16.077], [8.168, 4.755, 16.05], [2.595, 5.122, 10.724], [3.357, 4.604, 16.188], [5.577, 9.561, 15.988], [9.764, 3.54, 14.982], [0.174, 8.536, 12.491], [5.259, 1.05, 12.769], [0.275, 10.082, 16.076], [4.339, 2.691, 17.794]]}, "structure_after_r2SCAN": {"cell_angstrom": [10.5, 10.5, 29.0], "elements": "O O O Si O Si Si Si Si O O O Si O O Si O O Si O Si O O Si O Si O Si O Si O O O O O Si O O Si O Si O O O O O O Si O O O O O O O Si O Si Si Si Si O Si O O O O O Si O O O O Hf O Hf Hf O O O O O O O O O Hf Hf O O O Hf O Hf O O O O Hf O Hf O O O Hf O Hf Hf O O O O Hf Hf Hf O Hf Hf O Hf O O O Hf Hf Hf O O O Hf O Hf O O O O O O O O Hf O O O O Pr Ca Ca O O Pr O O O O O Pr Pr Ca O Ca O", "tags": "101001111001011111000011000010001111110101010010000100011110101101010100221221221222211121211122222122112111212212211112111122121221112121111222111111111111111111", "positions_angstrom": [[-0.012, 4.842, 10.607], [8.64, 5.703, 7.612], [1.967, 9.756, 9.282], [5.654, 4.928, 6.803], [6.681, 10.021, 8.912], [5.408, 0.407, 8.772], [9.914, 3.588, 11.387], [3.859, 5.211, 11.786], [1.16, 5.892, 10.221], [6.353, 4.644, 8.249], [8.553, 8.902, 7.494], [8.827, 3.799, 12.497], [1.719, 0.686, 8.593], [7.593, 0.797, 11.455], [7.124, 6.005, 11.878], [9.076, 0.868, 10.795], [4.304, 9.812, 8.336], [10.428, 0.458, 11.705], [2.967, 1.622, 6.024], [2.766, 3.223, 5.713], [8.082, 9.222, 8.992], [2.188, 3.916, 8.082], [7.852, 7.942, 9.983], [1.23, 1.476, 11.491], [8.873, 7.211, 5.465], [7.969, 4.474, 8.459], [9.904, 9.843, 5.453], [2.728, 4.519, 6.667], [9.451, 2.363, 10.341], [0.227, 0.651, 5.994], [0.451, 7.987, 6.835], [4.494, 1.259, 5.531], [6.409, 3.126, 11.703], [9.154, 10.245, 9.65], [7.907, 4.46, 10.045], [3.222, 8.768, 8.994], [1.639, 1.682, 9.895], [6.016, 8.341, 11.846], [8.563, 2.838, 6.071], [2.531, 0.869, 12.168], [8.208, 5.837, 6.042], [5.195, 1.271, 10.165], [2.876, 1.287, 7.618], [3.605, 0.992, 14.625], [8.455, 3.114, 7.685], [5.592, 3.574, 5.937], [1.185, 7.268, 10.971], [9.53, 8.482, 6.281], [0.432, 0.506, 7.61], [6.58, 5.996, 5.994], [1.726, 0.815, 5.332], [3.927, 6.722, 12.464], [4.114, 5.325, 6.928], [0.811, 6.047, 8.621], [7.326, 1.817, 5.656], [7.458, 7.593, 11.58], [3.844, 9.309, 12.89], [3.748, 0.433, 13.154], [4.421, 8.167, 11.881], [1.43, 6.865, 7.369], [6.153, 1.556, 11.512], [1.761, 5.754, 6.218], [6.699, 4.639, 11.146], [0.772, 2.883, 12.106], [8.563, 4.352, 5.386], [3.908, 4.077, 12.871], [5.712, 1.647, 7.77], [3.881, 8.272, 10.364], [5.797, 2.002, 6.199], [8.576, 8.065, 12.575], [2.737, 7.598, 7.999], [9.898, 2.016, 5.69], [8.274, 3.232, 21.386], [9.748, 10.231, 22.77], [6.805, 10.206, 17.597], [9.75, 3.231, 22.77], [1.91, 8.481, 21.667], [6.894, 8.502, 19.542], [0.544, 4.979, 23.138], [3.024, 6.731, 21.383], [1.696, 3.13, 17.578], [5.745, 6.733, 21.189], [8.603, 1.482, 23.199], [3.351, 4.981, 23.197], [8.272, 6.734, 21.386], [4.337, 1.529, 19.487], [5.715, 3.167, 19.074], [3.022, 8.512, 17.768], [0.543, 8.482, 23.141], [3.519, 8.522, 15.812], [5.744, 10.231, 21.189], [5.532, 10.289, 19.168], [6.919, 4.996, 19.518], [0.297, 6.766, 18.891], [0.497, 3.23, 21.182], [5.792, 1.481, 23.146], [3.026, 3.231, 21.382], [8.603, 8.483, 23.199], [4.498, 3.23, 22.773], [4.393, 8.559, 19.285], [7.161, 1.482, 21.674], [3.35, 1.482, 23.196], [4.433, 4.798, 19.209], [1.624, 8.461, 19.408], [7.162, 4.982, 21.672], [9.455, 1.763, 15.82], [5.448, 6.708, 19.137], [0.165, 10.237, 19.019], [0.494, 10.23, 21.183], [6.737, 6.77, 17.61], [0.495, 6.732, 21.184], [8.604, 4.984, 23.198], [8.077, 8.482, 17.783], [7.159, 8.483, 21.676], [1.913, 4.98, 21.667], [1.614, 1.438, 19.578], [3.016, 4.913, 17.756], [2.971, 1.47, 18.046], [7.586, 8.586, 15.747], [4.494, 10.231, 22.773], [9.334, 6.875, 17.341], [0.542, 8.555, 14.423], [1.591, 6.758, 17.302], [8.004, 5.206, 17.617], [1.912, 1.482, 21.666], [9.748, 6.732, 22.77], [9.63, 8.467, 19.272], [5.792, 4.98, 23.143], [1.645, 5.055, 19.459], [4.495, 6.73, 22.773], [5.747, 3.23, 21.188], [8.028, 1.392, 17.157], [1.598, 10.34, 17.521], [4.185, 10.385, 17.531], [3.35, 8.481, 23.195], [4.006, 6.702, 17.736], [0.543, 1.482, 23.138], [6.893, 1.452, 19.517], [0.318, 5.634, 14.459], [9.644, 1.67, 18.748], [0.356, 3.208, 19.102], [3.022, 10.232, 21.383], [8.272, 10.232, 21.386], [5.791, 8.481, 23.148], [9.698, 4.795, 18.692], [4.82, 3.127, 15.097], [9.105, 7.159, 14.876], [3.563, 3.332, 9.525], [5.126, 4.99, 10.69], [9.359, 10.084, 17.384], [2.214, 6.781, 14.888], [7.214, 3.263, 17.612], [6.52, 1.484, 15.648], [8.098, 4.999, 15.63], [2.615, 5.114, 10.677], [3.368, 4.858, 15.754], [5.618, 9.783, 15.614], [9.663, 3.765, 14.647], [0.177, 8.618, 12.304], [5.232, 0.993, 12.694], [0.261, 10.363, 15.677], [4.311, 2.97, 17.384]]}, "notes_on_the_results": {"known_limit": "Where our DFT code holds a lanthanide's 4f shell in the core, it uses pslibrary's PAW files with an added f projector. That projector was set by agreement with VASP, so a repeat in VASP isn't wholly independent. "}, "run_times": ["melt and quench of 2 cells with the learned potential PET-MAD, 64 runs (162 atoms): 2,072 to 5,404 s each on 4 vCPUs (AMD EPYC, Intel Xeon).", "r²SCAN relaxation in our DFT code, 126 runs (162 atoms): 146 to 1,388 s each on 16 vCPUs (AMD EPYC, Intel Xeon).", "HSE06 single point in our DFT code, 4 runs (162 atoms): 453 to 1,267 s each on 16 vCPUs (AMD EPYC, Intel Xeon)."]}